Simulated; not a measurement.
{"subject": "Diffusion of Mg along the (21-31) twin boundary of Ru (hcp)", "series": ["Solutes and the host's own atoms diffusing along the (21-31) twin boundary of Ru (hcp), in which the moving element changes", "Diffusion of Mg along grain boundaries of Ru (hcp), in which the boundary changes", "Diffusion of Mg along the (21-31) twin boundary of metals, in which the host changes"], "method": "Plane-wave PAW r²SCAN, at a cutoff of 450 eV, with no spin–orbit coupling, zero-point energy, tunnelling or entropy. The periodic cell has 168 sites and one defect, 8.9 Å from its images. Its size is fixed, as are the atoms at its second boundary, 12.4 Å away. The perfect crystal's cell has 96 sites, and meshes that are about as dense. A learned potential proposed the defect's forms and the hops between them, some of several atoms at once, within about 4.5 Å of the boundary. An optimiser of ours then relaxed on r²SCAN's forces the forms that might be lowest, and the forms and saddles of the lowest routes, aiming at 0.03 eV/Å, on 4 k-points and with a Gaussian smearing of 0.25 eV. Those runs had no spin. It passed by those of the host's hops that the potential, corrected by the case's DFT results, put about 0.3 eV or more under their route's top. For some lesser hop it found only a path that stays under the route's top, and no saddle. Hops in which atoms pass from site to site in a ring round the cell were left out. Each relaxed hop was traced from end to end, in steps that move no atom by more than about 1 Å, so a short one may have no points but its ends and its top. No frequencies were calculated. Each energy is a single point on 25 k-points, with a search for lower electronic states, extrapolated from a smearing of 0.15 eV. There the program solves a few k-points and interpolates to the rest, and the search's trials take a coarser mesh. The other methods are such single points on r²SCAN's deciding structures, on 25 k-points, scaled to their own volume of Ru: PBEsol (360 eV, lengths × 0.9954) and RPBE (360 eV, lengths × 1.0116). Lengths, charges and moments are r²SCAN's. A route is a chain of hops that carries Mg on without end, at least partly along the named direction, and its migration barrier is its highest point over that defect's lowest form. A guest and its vacancy or extra atom travel together, within about half the cell's width, so routes on which they part are left out. Each activation energy counts from the lowest state in its own cell, so where the boundary binds the mover it can have a higher one than the crystal and still carry more. An activation energy adds the cost of forming that defect from the lowest state of Mg in the same cell, with the host's atoms taken from or given to the perfect crystal.", "known_errors": "In random cases without a gap, a second search, twice as hard and on another potential, changed the easiest direction's value by 0.03 eV on average (2% of the mean value), and by over 0.1 eV in 4 of 32, and the other direction's by 0.02 eV on average (1% of the mean value), and by over 0.1 eV in 3 of 32. In tests, mostly of metals' grain boundaries, a new search in a cell of about twice the area changed the easiest direction's value by 0.15 eV on average (8% of the mean value), and by over 0.1 eV in 7 of 12, and the other direction's by 0.13 eV on average (6% of the mean value), and by over 0.1 eV in 3 of 11. One ordered boundary or interface at 0 K isn't a real one, which is more disordered and has many routes.", "lab_check": "This sort missed its lab check, of activation energies in metals. Differences between guests in one metal were off by 0.41 eV, or 148% of their measured size. Differences between metals' self-diffusion were off by 0.50 eV, or 54% of their measured size. Most guests' measurements are of the triple product, which includes segregation, and were compared with the route's top over the guest in the perfect crystal. The median of three of our higher-energy boundaries stood for a polycrystal. Each was taken in its easiest direction, though a real polycrystal needs the harder ones too.", "clean_boundary": {"method": "r²SCAN", "crystal": "hcp", "disorientation_deg": 31.92, "energy_J_m2": 1.965, "excess_volume_A": 0.3, "work_of_separation_J_m2": 5.08, "roomiest_hole_radius_A": 2.09, "roomiest_hole_radius_in_the_bulk_A": 1.89, "repeat_in_coincidence_cells": 1, "found_by": "A search of 1,665 trials on interatomic potentials, ranked by the learned PET-MAD, varied the grains' slide, the boundary's number of atoms and its repeat, at the crystal's composition. r²SCAN relaxed the lowest candidates, and this is the lowest of those that ended soundly, or the simplest that ties with it."}, "doubts": ["Some of these results are doubtful; see the notes after them."], "in_the_perfect_crystal": [{"defect": "Mg on a site", "searched": {"PET-MAD": {"starts": 5, "forms": 1}, "r²SCAN": {"forms": 1}}, "forms": [{"form": "A", "Mg": {"neighbours_A": {"Ru": [2.69, 2.69, 2.69, 2.69, 2.69, 2.69, 2.74, 2.74, 2.74, 2.74, 2.74, 2.74]}, "next_atom_beyond_those_A": 3.77, "Voronoi_volume_A3": 14.1, "from_the_nearest_Ru_site_A": 0.0, "Bader_charge_e": 1.6}, "over_the_lowest_form_eV": {"r²SCAN": 0.0}}], "lowest_form_over_the_lowest_state_of_Mg_here_eV": {"r²SCAN": 0.0, "PBEsol": 0.0, "RPBE": 0.0}}, {"defect": "Mg in place of Ru, with one Ru vacancy", "searched": {"PET-MAD": {"starts": 40, "forms": 9, "paths": 32}, "r²SCAN": {"forms": 5, "paths": 3, "further_tops_looked_at": 1}}, "forms": [{"form": "A", "Mg": {"neighbours_A": {"Ru": [2.64, 2.65, 2.68, 2.68, 2.73, 2.73, 2.73, 2.78, 2.79, 2.8, 2.81]}, "next_atom_beyond_those_A": 3.66, "Voronoi_volume_A3": 15.7, "from_the_nearest_Ru_site_A": 0.15, "Bader_charge_e": 1.59}, "emptiest_Ru_site_before_it_was_emptied": {"neighbours_A": {"Ru": [2.64, 2.64, 2.64, 2.64, 2.64, 2.64, 2.7, 2.7, 2.7, 2.7, 2.7, 2.7]}, "next_atom_beyond_those_A": 3.78, "Voronoi_volume_A3": 13.5}, "nearest_atom_to_that_site_now_A": 2.5, "Mg_to_that_A": 2.5, "over_the_lowest_form_eV": {"r²SCAN": 0.0}}, {"form": "B", "Mg": {"neighbours_A": {"Ru": [2.66, 2.66, 2.68, 2.68, 2.69, 2.72, 2.74, 2.74, 2.78, 2.79, 2.87]}, "next_atom_beyond_those_A": 3.66, "Voronoi_volume_A3": 15.6, "from_the_nearest_Ru_site_A": 0.12, "Bader_charge_e": 1.58}, "emptiest_Ru_site_before_it_was_emptied": {"neighbours_A": {"Ru": [2.64, 2.64, 2.64, 2.64, 2.64, 2.64, 2.7, 2.7, 2.7, 2.7, 2.7, 2.7]}, "next_atom_beyond_those_A": 3.78, "Voronoi_volume_A3": 13.5}, "nearest_atom_to_that_site_now_A": 2.59, "Mg_to_that_A": 2.59, "over_the_lowest_form_eV": {"r²SCAN": 0.07}}, {"form": "C", "Mg": {"neighbours_A": {"Ru": [2.69, 2.69, 2.69, 2.69, 2.69, 2.69, 2.73, 2.74, 2.74, 2.74, 2.74, 2.75]}, "next_atom_beyond_those_A": 3.76, "Voronoi_volume_A3": 14.1, "from_the_nearest_Ru_site_A": 0.0, "Bader_charge_e": 1.59}, "emptiest_Ru_site_before_it_was_emptied": {"neighbours_A": {"Ru": [2.64, 2.64, 2.64, 2.64, 2.64, 2.64, 2.7, 2.7, 2.7, 2.7, 2.7, 2.7]}, "next_atom_beyond_those_A": 3.78, "Voronoi_volume_A3": 13.5}, "nearest_atom_to_that_site_now_A": 2.61, "Mg_to_that_A": 4.68, "over_the_lowest_form_eV": {"r²SCAN": 0.22}}], "lowest_form_over_the_lowest_state_of_Mg_here_eV": {"r²SCAN": 2.55, "PBEsol": 2.73, "RPBE": 2.38}, "main_hops": [{"hop": 1, "between_forms": ["B", "B"], "atoms_that_move_A": [["Mg", 2.47]], "Mg_at_the_top": {"neighbours_A": {"Ru": [2.43, 2.48, 2.49, 2.56, 2.89, 2.89, 2.89, 2.89]}, "next_atom_beyond_those_A": 3.48, "Voronoi_volume_A3": 17.4, "Bader_charge_e": 1.58}, "top_over_its_two_ends_eV": {"r²SCAN": [0.76, 0.76]}, "top_over_the_lowest_form_eV": {"r²SCAN": 0.83}}, {"hop": 2, "between_forms": ["B", "B"], "atoms_that_move_A": [["Ru", 2.77]], "Ru_at_the_top": {"neighbours_A": {"Ru": [2.37, 2.45, 2.45, 2.82, 2.82, 2.82, 2.82], "Mg": [2.58]}, "next_atom_beyond_those_A": 3.48, "Voronoi_volume_A3": 16.9, "Bader_charge_e": -0.11}, "top_over_its_two_ends_eV": {"r²SCAN": [2.22, 2.22]}, "top_over_the_lowest_form_eV": {"r²SCAN": 2.3}}, {"hop": 3, "between_forms": ["B", "C"], "atoms_that_move_A": [["Ru", 2.62]], "Ru_at_the_top": {"neighbours_A": {"Ru": [2.4, 2.44, 2.44, 2.53, 2.81, 2.81, 2.83, 2.83]}, "next_atom_beyond_those_A": 3.47, "Voronoi_volume_A3": 16.8, "Bader_charge_e": 0.06}, "top_over_its_two_ends_eV": {"r²SCAN": [2.27, 2.12]}, "top_over_the_lowest_form_eV": {"r²SCAN": 2.34}}], "lowest_route_in_any_direction": {"hops_in_a_repeat": 5, "repeat_A": 2.7, "highest_hop": 3, "migration_barrier_eV": {"r²SCAN": 2.34, "PBEsol": 2.43, "RPBE": 2.16}}}, {"defect": "Mg as an interstitial, or on a site beside an interstitial Ru atom", "not_calculated": "The learned potential put this defect's forms, and any routes that it found, over 1 eV above another's."}], "at_the_boundary": [{"defect": "Mg on a site", "searched": {"PET-MAD": {"starts": 36, "forms": 20}, "r²SCAN": {"forms": 3}}, "forms": [{"form": "A", "Mg": {"height_A": 0.19, "neighbours_A": {"Ru": [2.63, 2.65, 2.66, 2.76, 2.82, 2.82, 2.85, 2.85, 2.86, 2.89, 2.9, 2.92]}, "next_atom_beyond_those_A": 3.61, "Voronoi_volume_A3": 15.7, "from_the_nearest_Ru_site_A": 0.06, "Bader_charge_e": 1.59}, "over_the_lowest_form_eV": {"r²SCAN": 0.0}}, {"form": "B", "Mg": {"height_A": 0.53, "neighbours_A": {"Ru": [2.57, 2.62, 2.72, 2.75, 2.77, 2.82, 2.84, 2.88, 2.91, 2.96]}, "next_atom_beyond_those_A": 3.28, "Voronoi_volume_A3": 16.7, "from_the_nearest_Ru_site_A": 0.13, "Bader_charge_e": 1.58}, "over_the_lowest_form_eV": {"r²SCAN": 0.08}}], "lowest_form_over_the_lowest_state_of_Mg_here_eV": {"r²SCAN": 0.0, "PBEsol": 0.0, "RPBE": 0.0}}, {"defect": "Mg in place of Ru, with one Ru vacancy", "searched": {"PET-MAD": {"starts": 292, "forms": 254, "paths": 700}, "r²SCAN": {"forms": 26, "paths": 20, "further_tops_looked_at": 24}}, "forms": [{"form": "A", "Mg": {"height_A": 0.02, "neighbours_A": {"Ru": [2.65, 2.75, 2.76, 2.9, 2.9, 2.91, 2.99, 3.05, 3.11, 3.19, 3.21]}, "next_atom_beyond_those_A": 3.38, "Voronoi_volume_A3": 18.7, "from_the_nearest_Ru_site_A": 1.0, "Bader_charge_e": 1.6}, "emptiest_Ru_site_before_it_was_emptied": {"height_A": 1.34, "neighbours_A": {"Ru": [2.33, 2.57, 2.59, 2.59, 2.59, 2.6, 2.64, 2.67, 2.72, 2.83]}, "next_atom_beyond_those_A": 3.66, "Voronoi_volume_A3": 13.8}, "nearest_atom_to_that_site_now_A": 1.38, "Mg_to_that_A": 1.38, "over_the_lowest_form_eV": {"r²SCAN": 0.0}}, {"form": "B", "Mg": {"height_A": 0.53, "neighbours_A": {"Ru": [2.47, 2.62, 2.69, 2.69, 2.71, 2.72, 2.72, 2.75, 2.86]}, "next_atom_beyond_those_A": 3.31, "Voronoi_volume_A3": 16.1, "from_the_nearest_Ru_site_A": 0.08, "Bader_charge_e": 1.56}, "emptiest_Ru_site_before_it_was_emptied": {"height_A": 0.91, "neighbours_A": {"Ru": [2.33, 2.6, 2.62, 2.63, 2.65, 2.65, 2.66, 2.7, 2.71, 2.79]}, "next_atom_beyond_those_A": 3.33, "Voronoi_volume_A3": 14.2}, "nearest_atom_to_that_site_now_A": 2.17, "Mg_to_that_A": 2.63, "over_the_lowest_form_eV": {"r²SCAN": 1.49}}, {"form": "C", "Mg": {"height_A": 0.92, "neighbours_A": {"Ru": [2.44, 2.6, 2.63, 2.66, 2.67, 2.71, 2.73, 2.76, 2.83]}, "next_atom_beyond_those_A": 3.39, "Voronoi_volume_A3": 16.0, "from_the_nearest_Ru_site_A": 0.04, "Bader_charge_e": 1.55}, "emptiest_Ru_site_before_it_was_emptied": {"height_A": 0.57, "neighbours_A": {"Ru": [2.47, 2.59, 2.6, 2.6, 2.64, 2.66, 2.71, 2.72, 2.72, 2.79]}, "next_atom_beyond_those_A": 3.33, "Voronoi_volume_A3": 14.7}, "nearest_atom_to_that_site_now_A": 2.35, "Mg_to_that_A": 2.68, "over_the_lowest_form_eV": {"r²SCAN": 1.8}}], "main_hops": [{"hop": 1, "between_forms": ["one that isn't listed", "one that isn't listed"], "atoms_that_move_A": [["Ru", 2.67]], "Ru_at_the_top": {"height_A": 0.02, "neighbours_A": {"Ru": [2.46, 2.48, 2.64, 2.76, 2.78, 2.83], "Mg": [2.64]}, "next_atom_beyond_those_A": 3.28, "Voronoi_volume_A3": 18.1, "Bader_charge_e": -0.18}, "top_over_the_lowest_form_eV": {"r²SCAN": 2.54}}, {"hop": 2, "between_forms": ["one that isn't listed", "one that isn't listed"], "atoms_that_move_A": [["Ru", 2.58]], "Ru_at_the_top": {"height_A": 0.72, "neighbours_A": {"Ru": [2.43, 2.57, 2.59, 2.8, 2.94, 2.96, 3.08], "Mg": [2.71]}, "next_atom_beyond_those_A": 3.24, "Voronoi_volume_A3": 18.5, "Bader_charge_e": -0.11}, "top_over_the_lowest_form_eV": {"r²SCAN": 2.61}}, {"hop": 3, "between_forms": ["B", "C"], "atoms_that_move_A": [["Mg", 2.61]], "Mg_at_the_top": {"height_A": 0.15, "neighbours_A": {"Ru": [2.34, 2.38, 2.57, 2.8, 2.81]}, "next_atom_beyond_those_A": 3.01, "Voronoi_volume_A3": 18.1, "Bader_charge_e": 1.55}, "top_over_its_two_ends_eV": {"r²SCAN": [1.12, 0.82]}, "top_over_the_lowest_form_eV": {"r²SCAN": 2.62}}, {"hop": 4, "between_forms": ["one that isn't listed", "one that isn't listed"], "atoms_that_move_A": [["Ru", 2.9], ["Mg", 2.15]], "Mg_at_the_top": {"height_A": 1.4, "neighbours_A": {"Ru": [2.4, 2.55, 2.6, 2.6, 2.61, 2.63, 2.67, 2.67, 2.82]}, "next_atom_beyond_those_A": 3.62, "Voronoi_volume_A3": 14.7, "Bader_charge_e": 1.54}, "top_over_the_lowest_form_eV": {"r²SCAN": 2.62}}], "lowest_route_along_[-12-1-3]": {"hops_in_a_repeat": 23, "repeat_A": {"[-12-1-3]": 1.43, "normal to [-12-1-3]": 6.17}, "highest_hop": 4, "migration_barrier_eV": {"r²SCAN": 2.62, "PBEsol": 2.75, "RPBE": 2.51}}, "lowest_route_along_the_normal_to_[-12-1-3]": {"hops_in_a_repeat": 23, "repeat_A": {"[-12-1-3]": 1.43, "normal to [-12-1-3]": 6.17}, "highest_hop": 4, "migration_barrier_eV": {"r²SCAN": 2.62, "PBEsol": 2.75, "RPBE": 2.51}}}, {"defect": "Mg as an interstitial, or on a site beside an interstitial Ru atom", "searched": {"PET-MAD": {"starts": 255, "forms": 101, "paths": 1625}, "r²SCAN": {"forms": 32, "paths": 22, "further_tops_looked_at": 20}}, "forms": [{"form": "A", "Mg": {"height_A": 1.39, "neighbours_A": {"Ru": [2.71, 2.74, 2.79, 2.79, 2.79, 2.8, 2.82, 2.85, 2.9, 2.94, 3.03, 3.12]}, "next_atom_beyond_those_A": 3.46, "Voronoi_volume_A3": 16.7, "from_the_nearest_Ru_site_A": 0.27, "Bader_charge_e": 1.6}, "Ru_atom_farthest_off_a_site": {"height_A": 0.45, "neighbours_A": {"Ru": [2.3, 2.35, 2.4, 2.46, 2.47, 2.51, 2.67, 2.78], "Mg": [2.9]}, "next_atom_beyond_those_A": 3.21, "Voronoi_volume_A3": 12.9, "from_the_nearest_Ru_site_A": 1.96}, "Mg_to_that_A": 2.9, "host_atoms_well_off_their_sites": 1, "over_the_lowest_form_eV": {"r²SCAN": 0.0}}, {"form": "B", "Mg": {"height_A": 0.14, "neighbours_A": {"Ru": [2.65, 2.7, 2.73, 2.85, 2.87, 2.87, 2.87, 2.88, 2.89, 2.89, 2.92, 2.94, 2.98]}, "next_atom_beyond_those_A": 3.62, "Voronoi_volume_A3": 16.1, "from_the_nearest_Ru_site_A": 0.13, "Bader_charge_e": 1.6}, "Ru_atom_farthest_off_a_site": {"height_A": 0.22, "neighbours_A": {"Ru": [2.38, 2.4, 2.44, 2.5, 2.5, 2.51, 2.7, 2.78], "Mg": [2.87]}, "next_atom_beyond_those_A": 3.21, "Voronoi_volume_A3": 13.7, "from_the_nearest_Ru_site_A": 1.6}, "Mg_to_that_A": 2.87, "host_atoms_well_off_their_sites": 2, "over_the_lowest_form_eV": {"r²SCAN": 0.05}}, {"form": "C", "Mg": {"height_A": 0.38, "neighbours_A": {"Ru": [2.49, 2.55, 2.61, 2.62, 2.77, 2.79, 2.83, 2.94, 2.94, 2.98, 3.02]}, "next_atom_beyond_those_A": 3.25, "Voronoi_volume_A3": 15.3, "from_the_nearest_Ru_site_A": 0.54, "Bader_charge_e": 1.59}, "Ru_atom_farthest_off_a_site": {"height_A": 0.41, "neighbours_A": {"Ru": [2.28, 2.33, 2.47, 2.51, 2.56, 2.6, 2.8], "Mg": [2.49]}, "next_atom_beyond_those_A": 2.99, "Voronoi_volume_A3": 13.1, "from_the_nearest_Ru_site_A": 1.99}, "Mg_to_that_A": 2.49, "host_atoms_well_off_their_sites": 1, "over_the_lowest_form_eV": {"r²SCAN": 0.07}}, {"form": "D", "Mg": {"height_A": 0.24, "neighbours_A": {"Ru": [2.38, 2.41, 2.46, 2.59, 2.59, 2.66, 2.67, 2.78, 2.98]}, "next_atom_beyond_those_A": 3.39, "Voronoi_volume_A3": 14.5, "from_the_nearest_Ru_site_A": 1.4, "Bader_charge_e": 1.56}, "host_atoms_well_off_their_sites": 2, "over_the_lowest_form_eV": {"r²SCAN": 0.43}}, {"form": "E", "Mg": {"height_A": 0.56, "neighbours_A": {"Ru": [2.55, 2.71, 2.75, 2.76, 2.77, 2.8, 2.87, 2.88, 2.89, 2.93]}, "next_atom_beyond_those_A": 3.27, "Voronoi_volume_A3": 17.0, "from_the_nearest_Ru_site_A": 0.03, "Bader_charge_e": 1.59}, "Ru_atom_farthest_off_a_site": {"height_A": 0.14, "neighbours_A": {"Ru": [2.33, 2.37, 2.41, 2.59, 2.63, 2.71, 2.73, 2.84, 2.86, 2.88]}, "next_atom_beyond_those_A": 3.43, "Voronoi_volume_A3": 14.1, "from_the_nearest_Ru_site_A": 1.41}, "Mg_to_that_A": 4.6, "host_atoms_well_off_their_sites": 2, "over_the_lowest_form_eV": {"r²SCAN": 0.56}}, {"form": "F", "Mg": {"height_A": 1.01, "neighbours_A": {"Ru": [2.45, 2.5, 2.58, 2.59, 2.64, 2.69, 2.71, 2.78, 2.78, 2.94, 3.21]}, "next_atom_beyond_those_A": 3.56, "Voronoi_volume_A3": 14.6, "from_the_nearest_Ru_site_A": 0.27, "Bader_charge_e": 1.57}, "Ru_atom_farthest_off_a_site": {"height_A": 0.46, "neighbours_A": {"Ru": [2.3, 2.34, 2.37, 2.48, 2.48, 2.54, 2.64, 2.82, 2.86]}, "next_atom_beyond_those_A": 3.17, "Voronoi_volume_A3": 12.9, "from_the_nearest_Ru_site_A": 1.9}, "Mg_to_that_A": 4.47, "host_atoms_well_off_their_sites": 1, "over_the_lowest_form_eV": {"r²SCAN": 0.57}}, {"form": "G", "Mg": {"height_A": 0.06, "neighbours_A": {"Ru": [2.38, 2.4, 2.46, 2.67, 2.67, 2.81, 2.9, 2.92]}, "next_atom_beyond_those_A": 3.03, "Voronoi_volume_A3": 15.1, "from_the_nearest_Ru_site_A": 1.08, "Bader_charge_e": 1.57}, "Ru_atom_farthest_off_a_site": {"height_A": 0.72, "neighbours_A": {"Ru": [2.28, 2.32, 2.51, 2.55, 2.76, 2.81], "Mg": [2.46]}, "next_atom_beyond_those_A": 2.93, "Voronoi_volume_A3": 13.7, "from_the_nearest_Ru_site_A": 1.4}, "Mg_to_that_A": 2.46, "host_atoms_well_off_their_sites": 2, "over_the_lowest_form_eV": {"r²SCAN": 1.1}}, {"form": "H", "Mg": {"height_A": 0.97, "neighbours_A": {"Ru": [2.48, 2.65, 2.65, 2.67, 2.69, 2.7, 2.7, 2.78, 2.9, 2.91, 2.97, 3.02]}, "next_atom_beyond_those_A": 3.67, "Voronoi_volume_A3": 14.9, "from_the_nearest_Ru_site_A": 0.17, "Bader_charge_e": 1.58}, "Ru_atom_farthest_off_a_site": {"height_A": 0.75, "neighbours_A": {"Ru": [2.29, 2.36, 2.38, 2.55, 2.55, 2.79, 2.85, 2.86]}, "next_atom_beyond_those_A": 2.97, "Voronoi_volume_A3": 13.7, "from_the_nearest_Ru_site_A": 1.39}, "Mg_to_that_A": 2.97, "host_atoms_well_off_their_sites": 3, "over_the_lowest_form_eV": {"r²SCAN": 1.11}}], "main_hops": [{"hop": 1, "between_forms": ["E", "D"], "atoms_that_move_A": [["Ru", 2.31], ["Ru", 1.5], ["Mg", 1.41], ["Ru", 0.87]], "Mg_at_the_top": {"height_A": 0.6, "neighbours_A": {"Ru": [2.36, 2.39, 2.51, 2.7, 2.81, 2.92]}, "next_atom_beyond_those_A": 2.99, "Voronoi_volume_A3": 15.6, "Bader_charge_e": 1.58}, "top_over_its_two_ends_eV": {"r²SCAN": [0.96, 1.08]}, "top_over_the_lowest_form_eV": {"r²SCAN": 1.52}}, {"hop": 2, "between_forms": ["G", "D"], "atoms_that_move_A": [["Mg", 2.63], ["Ru", 1.46], ["Ru", 1.23], ["Ru", 0.99], ["Ru", 0.84]], "Mg_at_the_top": {"height_A": 0.19, "neighbours_A": {"Ru": [2.26, 2.29, 2.46, 2.58, 2.59, 2.62, 2.65, 2.8]}, "next_atom_beyond_those_A": 2.93, "Voronoi_volume_A3": 13.7, "Bader_charge_e": 1.54}, "top_over_its_two_ends_eV": {"r²SCAN": [0.6, 1.26]}, "top_over_the_lowest_form_eV": {"r²SCAN": 1.7}}, {"hop": 3, "between_forms": ["H", "F"], "atoms_that_move_A": [["Ru", 2.38], ["Ru", 1.51], ["Ru", 1.22]], "Ru_at_the_top": {"height_A": 0.42, "neighbours_A": {"Ru": [2.23, 2.37, 2.37, 2.4, 2.48, 2.61, 2.77]}, "next_atom_beyond_those_A": 2.92, "Voronoi_volume_A3": 13.4, "Bader_charge_e": -0.03}, "top_over_its_two_ends_eV": {"r²SCAN": [0.65, 1.18]}, "top_over_the_lowest_form_eV": {"r²SCAN": 1.76}}], "lowest_route_along_[-12-1-3]": {"hops_in_a_repeat": 3, "repeat_A": {"[-12-1-3]": 5.05, "normal to [-12-1-3]": 0.0}, "highest_hop": 2, "migration_barrier_eV": {"r²SCAN": 1.7, "PBEsol": 1.79, "RPBE": 1.72}}, "lowest_route_along_the_normal_to_[-12-1-3]": {"hops_in_a_repeat": 11, "repeat_A": {"[-12-1-3]": 1.43, "normal to [-12-1-3]": 6.17}, "highest_hop": 3, "migration_barrier_eV": {"r²SCAN": 1.76, "PBEsol": 1.9, "RPBE": 1.72}}}], "result": {"in the perfect crystal": {"carried_in_r²SCAN_by": "Mg in place of Ru, with one Ru vacancy", "activation_energy_eV": {"r²SCAN": 4.9, "PBEsol": 5.16, "RPBE": 4.54}}, "along [-12-1-3]": {"carried_in_r²SCAN_by": "Mg in place of Ru, with one Ru vacancy", "activation_energy_eV": {"r²SCAN": 3.11, "PBEsol": 3.22, "RPBE": 2.91}}, "along the normal to [-12-1-3]": {"carried_in_r²SCAN_by": "Mg in place of Ru, with one Ru vacancy", "activation_energy_eV": {"r²SCAN": 3.11, "PBEsol": 3.22, "RPBE": 2.91}}, "easiest_top_over_the_lowest_state_in_the_perfect_crystal_eV": {"r²SCAN": 2.26, "PBEsol": 2.34, "RPBE": 2.09}, "easiest_direction_less_the_perfect_crystal_eV": {"r²SCAN": -1.79, "PBEsol": -1.94, "RPBE": -1.63}, "with_the_segregation_energy_counted": {"about": "That difference plus the segregation energy is the change in the activation energy of the flux of Mg, while it's dilute and in equilibrium with the perfect crystal. A strongly bound one soon fills its sites, and then gains less.", "easiest_direction_less_the_perfect_crystal_eV": {"r²SCAN": -2.64, "PBEsol": -2.82, "RPBE": -2.45}, "agreement": "The methods agree on the sign. In r²SCAN, PBEsol and RPBE that flux has a lower activation energy along the boundary. They span 0.37 eV, or 13% of the largest."}, "log10_rates": {"about": "The common logarithm of (kT/h) exp(−E/kT), per second, with that activation energy as E. The prefactor is assumed, and entropies and correlation are left out, so it may be off by a few powers of ten.", "at_100_C": {"easiest direction": {"r²SCAN": -29.1, "PBEsol": -30.6, "RPBE": -26.4, "spread": 4.2}, "perfect crystal": {"r²SCAN": -53.3, "PBEsol": -56.8, "RPBE": -48.4, "spread": 8.4}}, "at_400_C": {"easiest direction": {"r²SCAN": -10.1, "PBEsol": -11.0, "RPBE": -8.6, "spread": 2.4}, "perfect crystal": {"r²SCAN": -23.5, "PBEsol": -25.5, "RPBE": -20.8, "spread": 4.7}}}}, "structures": {"of": "Mg in place of Ru, with one Ru vacancy, at the boundary, relaxed in r²SCAN", "cell_A": [[8.6692, 6.1701, 0.0], [-6.474, 6.1701, 0.0], [0.0, 0.0, 24.8674]], "boundary_at_z_A": 12.43, "symbols": "Ru Ru Ru Ru Ru Ru Ru Ru Ru Ru Ru Ru Ru Ru Ru Ru Ru Ru Ru Ru Ru Ru Ru Ru Ru Ru Ru Ru Ru Ru Ru Ru Ru Ru Ru Ru Ru Ru Ru Ru Ru Ru Ru Ru Ru Ru Ru Ru Ru Ru Ru Ru Ru Ru Ru Ru Ru Ru Ru Ru Ru Ru Ru Ru Ru Ru Ru Ru Ru Ru Ru Ru Ru Ru Ru Ru Ru Ru Ru Ru Ru Ru Ru Ru Ru Ru Ru Ru Ru Ru Ru Ru Ru Ru Ru Ru Ru Ru Ru Ru Ru Ru Ru Ru Ru Ru Ru Ru Ru Ru Ru Ru Ru Ru Ru Ru Ru Ru Ru Ru Ru Ru Ru Ru Ru Ru Ru Ru Ru Ru Ru Ru Ru Ru Ru Ru Ru Ru Ru Ru Ru Ru Ru Ru Ru Ru Ru Ru Ru Ru Ru Ru Ru Ru Ru Ru Ru Ru Ru Ru Ru Ru Ru Ru Ru Ru Mg", "lowest_form_A": [[4.06, 0.1, 0.57], [3.13, 2.56, 0.91], [-0.53, 4.72, 1.59], [0.55, 2.3, 1.69], [1.62, 5.29, 23.46], [2.69, 2.96, 23.52], [0.23, 3.25, 24.3], [1.37, 0.72, 24.65], [2.63, 6.27, 0.57], [1.7, 8.73, 0.91], [-1.96, 10.88, 1.59], [-0.88, 8.47, 1.69], [0.19, 11.46, 23.46], [1.26, 9.12, 23.52], [-1.19, 9.42, 24.3], [-0.06, 6.89, 24.65], [7.68, 6.27, 0.57], [6.75, 8.73, 0.91], [3.09, 10.88, 1.59], [4.17, 8.47, 1.69], [5.24, 11.46, 23.46], [6.31, 9.12, 23.52], [3.86, 9.42, 24.3], [4.99, 6.89, 24.65], [2.03, 4.41, 2.41], [2.36, 0.62, 2.52], [4.89, 0.36, 3.27], [3.8, 2.76, 3.48], [1.27, 2.46, 4.18], [0.18, 4.87, 4.27], [2.71, 4.58, 5.0], [3.07, 0.81, 5.15], [0.55, 0.52, 5.87], [-0.52, 2.94, 6.08], [2.0, 2.63, 6.76], [0.92, 5.04, 6.9], [3.44, 4.75, 7.64], [3.82, 0.98, 7.79], [1.27, 0.7, 8.52], [0.2, 3.1, 8.67], [2.73, 2.81, 9.35], [1.6, 5.18, 9.55], [-0.92, 4.84, 10.38], [4.52, 1.1, 10.39], [2.02, 0.95, 11.03], [3.42, 2.97, 11.83], [2.3, 5.51, 12.21], [-0.47, 5.98, 13.01], [4.17, 1.44, 13.99], [3.07, 3.85, 14.1], [1.62, 1.76, 14.8], [1.26, 5.51, 14.91], [-1.25, 5.81, 15.68], [-0.16, 3.42, 15.84], [2.34, 3.71, 16.58], [3.44, 1.3, 16.67], [0.91, 1.6, 17.4], [0.55, 5.36, 17.56], [3.08, 5.66, 18.28], [4.15, 3.24, 18.44], [1.63, 3.55, 19.15], [2.71, 1.13, 19.3], [0.18, 1.42, 20.05], [-0.19, 5.19, 20.18], [2.34, 5.49, 20.9], [3.43, 3.07, 21.02], [0.88, 3.37, 21.71], [2.02, 0.99, 21.96], [4.55, 1.28, 22.69], [-0.89, 5.06, 22.79], [0.61, 10.58, 2.41], [0.93, 6.79, 2.52], [3.46, 6.53, 3.27], [2.38, 8.93, 3.48], [-0.15, 8.63, 4.17], [-1.24, 11.04, 4.27], [1.28, 10.75, 5.0], [1.64, 6.97, 5.15], [-0.89, 6.69, 5.87], [-1.96, 9.11, 6.03], [0.57, 8.79, 6.75], [-0.51, 11.21, 6.89], [2.02, 10.93, 7.64], [2.37, 7.12, 7.79], [-0.15, 6.85, 8.5], [-1.24, 9.27, 8.61], [1.31, 8.99, 9.28], [0.2, 11.38, 9.55], [-2.36, 11.08, 10.26], [3.08, 7.29, 10.35], [0.59, 7.04, 11.05], [-0.48, 9.39, 11.08], [1.97, 9.09, 11.86], [0.82, 11.59, 12.2], [-1.84, 12.24, 13.01], [-0.93, 9.78, 13.34], [2.73, 7.62, 14.01], [1.64, 10.03, 14.12], [0.16, 7.92, 14.81], [-0.15, 11.74, 14.93], [-2.68, 11.98, 15.68], [-1.61, 9.58, 15.9], [0.92, 9.88, 16.58], [2.0, 7.45, 16.65], [-0.52, 7.77, 17.41], [-0.87, 11.54, 17.56], [1.65, 11.83, 18.28], [2.73, 9.41, 18.45], [0.2, 9.72, 19.16], [1.28, 7.3, 19.3], [-1.25, 7.59, 20.06], [-1.62, 11.37, 20.19], [0.92, 11.66, 20.9], [2.0, 9.24, 21.02], [-0.55, 9.54, 21.71], [0.59, 7.16, 21.96], [3.12, 7.45, 22.69], [-2.31, 11.23, 22.79], [5.66, 10.58, 2.41], [5.98, 6.79, 2.52], [8.51, 6.53, 3.27], [7.43, 8.93, 3.49], [4.9, 8.63, 4.17], [3.81, 11.04, 4.27], [6.33, 10.75, 5.02], [6.69, 6.98, 5.15], [4.16, 6.68, 5.87], [3.09, 9.1, 6.03], [5.62, 8.8, 6.75], [4.54, 11.22, 6.9], [7.06, 10.94, 7.66], [7.44, 7.15, 7.78], [4.9, 6.86, 8.48], [3.81, 9.28, 8.59], [6.36, 8.97, 9.28], [5.24, 11.37, 9.56], [2.7, 11.09, 10.27], [8.12, 7.33, 10.42], [5.61, 7.05, 11.02], [4.51, 9.39, 11.07], [6.85, 9.12, 11.9], [5.8, 11.64, 12.23], [3.16, 12.25, 12.99], [4.09, 9.78, 13.35], [7.74, 7.62, 14.0], [6.74, 10.07, 14.08], [5.2, 7.94, 14.84], [4.88, 11.72, 14.93], [2.36, 11.98, 15.68], [3.44, 9.58, 15.91], [5.97, 9.88, 16.56], [7.06, 7.48, 16.67], [4.53, 7.76, 17.42], [4.18, 11.54, 17.56], [6.7, 11.83, 18.28], [7.78, 9.41, 18.41], [5.25, 9.72, 19.15], [6.33, 7.3, 19.3], [3.8, 7.59, 20.06], [3.43, 11.37, 20.18], [5.96, 11.66, 20.9], [7.05, 9.24, 21.02], [4.5, 9.54, 21.71], [5.64, 7.16, 21.96], [8.17, 7.45, 22.69], [2.73, 11.23, 22.79], [0.75, 3.24, 12.46]], "top_of_the_easiest_route_A": [[4.06, 0.1, 0.57], [3.13, 2.56, 0.91], [-0.53, 4.72, 1.59], [0.55, 2.3, 1.69], [1.62, 5.29, 23.46], [2.69, 2.96, 23.52], [0.23, 3.25, 24.3], [1.37, 0.72, 24.65], [2.63, 6.27, 0.57], [1.7, 8.73, 0.91], [-1.96, 10.88, 1.59], [-0.88, 8.47, 1.69], [0.19, 11.46, 23.46], [1.26, 9.12, 23.52], [-1.19, 9.42, 24.3], [-0.06, 6.89, 24.65], [7.68, 6.27, 0.57], [6.75, 8.73, 0.91], [3.09, 10.88, 1.59], [4.17, 8.47, 1.69], [5.24, 11.46, 23.46], [6.31, 9.12, 23.52], [3.86, 9.42, 24.3], [4.99, 6.89, 24.65], [2.04, 4.41, 2.4], [2.36, 0.62, 2.52], [4.89, 0.36, 3.26], [3.81, 2.75, 3.48], [1.28, 2.46, 4.16], [0.19, 4.86, 4.25], [2.72, 4.57, 5.0], [3.08, 0.79, 5.14], [0.55, 0.5, 5.86], [-0.51, 2.92, 6.04], [2.01, 2.61, 6.75], [0.93, 5.03, 6.89], [3.46, 4.74, 7.64], [3.83, 0.95, 7.76], [1.26, 0.69, 8.49], [0.2, 3.1, 8.59], [2.81, 2.77, 9.3], [1.64, 5.22, 9.47], [4.53, 1.01, 10.38], [2.0, 0.84, 10.96], [3.44, 2.89, 11.88], [2.25, 5.43, 12.22], [-0.43, 6.1, 13.02], [0.51, 3.66, 13.36], [4.18, 1.49, 14.12], [3.06, 3.88, 14.13], [1.58, 1.76, 14.82], [1.26, 5.57, 14.93], [-1.27, 5.8, 15.68], [-0.21, 3.42, 15.84], [2.33, 3.72, 16.59], [3.43, 1.32, 16.7], [0.9, 1.62, 17.41], [0.54, 5.38, 17.57], [3.07, 5.67, 18.29], [4.15, 3.25, 18.46], [1.61, 3.56, 19.16], [2.7, 1.14, 19.32], [0.17, 1.43, 20.06], [-0.2, 5.2, 20.19], [2.34, 5.5, 20.91], [3.42, 3.08, 21.03], [0.88, 3.38, 21.72], [2.01, 1.0, 21.97], [4.55, 1.28, 22.7], [-0.89, 5.06, 22.79], [0.61, 10.58, 2.41], [0.94, 6.79, 2.52], [3.47, 6.53, 3.27], [2.38, 8.92, 3.49], [-0.14, 8.63, 4.16], [-1.23, 11.03, 4.27], [1.29, 10.74, 5.0], [1.66, 6.97, 5.14], [-0.87, 6.68, 5.85], [-1.96, 9.1, 6.03], [0.58, 8.76, 6.76], [-0.5, 11.19, 6.89], [2.02, 10.91, 7.65], [2.4, 7.13, 7.78], [-0.14, 6.85, 8.46], [-1.22, 9.25, 8.61], [1.32, 8.96, 9.3], [0.2, 11.35, 9.56], [-2.34, 11.08, 10.28], [3.11, 7.31, 10.39], [0.58, 7.0, 11.03], [-0.49, 9.37, 11.09], [1.95, 9.07, 11.86], [0.76, 11.59, 12.2], [-1.88, 12.23, 13.02], [-0.96, 9.77, 13.37], [2.73, 7.66, 14.02], [1.63, 10.06, 14.11], [0.18, 7.96, 14.87], [-0.18, 11.72, 14.95], [-2.7, 12.0, 15.69], [-1.61, 9.61, 15.94], [0.92, 9.89, 16.6], [2.01, 7.49, 16.69], [-0.52, 7.77, 17.42], [-0.88, 11.56, 17.58], [1.64, 11.85, 18.29], [2.72, 9.43, 18.45], [0.19, 9.74, 19.17], [1.27, 7.31, 19.31], [-1.25, 7.6, 20.07], [-1.62, 11.38, 20.2], [0.91, 11.67, 20.91], [2.0, 9.25, 21.03], [-0.55, 9.54, 21.72], [0.59, 7.16, 21.97], [3.12, 7.45, 22.69], [-2.32, 11.23, 22.8], [5.66, 10.58, 2.41], [5.98, 6.79, 2.52], [8.51, 6.53, 3.26], [7.43, 8.92, 3.48], [4.9, 8.62, 4.16], [3.81, 11.03, 4.26], [6.34, 10.74, 5.02], [6.7, 6.97, 5.14], [4.18, 6.68, 5.87], [3.1, 9.1, 6.03], [5.63, 8.78, 6.76], [4.54, 11.21, 6.91], [7.08, 10.92, 7.6], [7.44, 7.13, 7.77], [4.92, 6.86, 8.51], [3.82, 9.26, 8.63], [6.38, 8.95, 9.26], [5.22, 11.34, 9.48], [2.73, 11.05, 10.29], [8.1, 7.29, 10.4], [5.62, 7.05, 11.05], [4.71, 9.47, 11.13], [7.25, 10.55, 11.12], [5.7, 11.97, 12.47], [3.09, 12.26, 13.0], [4.11, 9.83, 13.33], [7.75, 7.62, 14.01], [6.7, 10.05, 13.91], [5.21, 7.95, 14.81], [4.87, 11.73, 14.96], [2.34, 12.01, 15.68], [3.44, 9.61, 15.9], [5.96, 9.89, 16.55], [7.04, 7.5, 16.68], [4.53, 7.78, 17.42], [4.16, 11.55, 17.58], [6.69, 11.84, 18.28], [7.77, 9.42, 18.44], [5.25, 9.73, 19.15], [6.32, 7.32, 19.31], [3.8, 7.6, 20.06], [3.43, 11.37, 20.19], [5.96, 11.67, 20.91], [7.05, 9.25, 21.03], [4.5, 9.55, 21.71], [5.64, 7.17, 21.97], [8.17, 7.45, 22.7], [2.73, 11.23, 22.79], [0.92, 3.25, 11.03]]}, "notes_on_the_results": {"doubts": ["For Mg as an interstitial, or on a site beside an interstitial Ru atom, at the boundary: in this narrow cell it can travel through its periodic image, by a closed row of displaced atoms or by leaving a part of itself behind, which is no lone defect's route. Such forms, and the hops whose proposed paths do so, were set aside. ", "For Mg as an interstitial, or on a site beside an interstitial Ru atom, at the boundary: its highest hop along [-12-1-3] moves 5 atoms at once, by 7.1 Å in all, in a cell only 8.9 Å wide, so its barrier may depend on that width."]}, "run_times": ["search for forms and paths on the learned potential PET-MAD, 35 runs (95 to 169 atoms): 2 to 3,198 s each on 8 vCPUs (AMD EPYC, AMD EPYC 9755, Intel Xeon).", "search for forms and paths on the learned potential PET-MAD, 5 runs (167 to 169 atoms): 43 to 5,627 s each on 16 vCPUs (AMD EPYC, AMD EPYC 9755, Intel Xeon, Intel Xeon Platinum 8488C).", "force constants on the learned potential PET-MAD, from which DFT's optimiser starts, 33 runs (167 to 169 atoms): 41 to 349 s each on 8 vCPUs (AMD EPYC, AMD EPYC 9755, Intel Xeon).", "r²SCAN relaxations of forms, paths and saddles in the DFT code, 44 runs (167 to 169 atoms): 12 to 191 s each on one H100.", "r²SCAN single point, with a search for lower electronic states, in the DFT code, 20 runs (167 to 169 atoms): 58 to 86 s each on one H100.", "PBEsol stresses of the perfect crystal, for its lattice, in the DFT code (2 atoms): 13 s on 16 vCPUs (AMD EPYC).", "PBEsol single point, with a search for lower electronic states, in the DFT code, 8 runs (167 to 169 atoms): 27 to 33 s each on one H100.", "RPBE stresses of the perfect crystal, for its lattice, in the DFT code (2 atoms): 13 s on 16 vCPUs (AMD EPYC).", "RPBE single point, with a search for lower electronic states, in the DFT code, 8 runs (167 to 169 atoms): 27 to 31 s each on one H100.", "r²SCAN single point, with a search for lower electronic states, in the DFT code (168 atoms): 60 s on one H200.", "PBEsol single point, with a search for lower electronic states, in the DFT code (168 atoms): 29 s on one H200.", "RPBE single point, with a search for lower electronic states, in the DFT code (168 atoms): 27 s on one H200.", "r²SCAN relaxations of forms, paths and saddles in the DFT code, 8 runs (95 to 96 atoms): 200 to 786 s each on 8 vCPUs (AMD EPYC, AMD EPYC 9755).", "r²SCAN single point, with a search for lower electronic states, in the DFT code, 8 runs (95 to 96 atoms): 676 to 1,234 s each on 8 vCPUs (AMD EPYC, AMD EPYC 9755).", "PBEsol single point, with a search for lower electronic states, in the DFT code, 5 runs (95 to 96 atoms): 238 to 460 s each on 8 vCPUs (AMD EPYC, Intel Xeon).", "RPBE single point, with a search for lower electronic states, in the DFT code, 5 runs (95 to 96 atoms): 251 to 558 s each on 8 vCPUs (AMD EPYC, AMD EPYC 9755, Intel Xeon)."]}